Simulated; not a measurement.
{"fragment": "SiHCl2", "formula": "SiHCl2", "covered_by": "N(CH3)2*, 5 in the cell, or 4.0 a nm²", "face": "tetragonal WSi₂(112)", "about": "Part of a network of reactions for the thermal atomic layer deposition of WSi2 on itself. The slab was cut from the crystal at rev-vdW-DF2's lattice (a = 3.226, c = 7.858 Å), and is 8.4 Å thick, with its lowest 57% of atoms held and Si outermost. In rev-vdW-DF2 it had the lowest surface energy of 19 endings of 9 low-index faces that aren't polar, each in its smallest cell, at chemical potentials midway between those of the film's equilibria with its two neighbouring solids. In rev-vdW-DF2's tests of this slab with Cl, CO and an adatom, a finer k-mesh than the energies' moved an energy of adsorption by up to 0.005 eV (0.3%), a wider cell (where the site was the same) by 0.04 eV (2.4%), and more held layers by 0.09 eV (5.5%), where the percentages are of those energies' mean size. Its outer atoms shift off their symmetric places, in patterns that lie within 0.02 eV a cell of one another. The film is taken to be this form of the crystal, though it may grow in another, or be amorphous.", "method": "Plane-wave PAW DFT in our DFT code. rev-vdW-DF2 made the structures and vibrations, from starts that learned potentials proposed, and r²SCAN+rVV10, optB88-vdW and RPBE are single points on those structures. optB88-vdW is close kin to rev-vdW-DF2, so their agreement shows little. RPBE has no dispersion, so it binds large fragments too weakly, to the slab and to each other. A star marks what is adsorbed. Energies are electronic, with no zero-point energy unless they say so. PET-MAD ran with D3 dispersion. The slab is W24Si60, with its lowest 48 atoms held, in a cell of 1.24 nm² by 25 Å, with a dipole correction. Its k-mesh is 2×2 shifted for structures and 3×3 for energies, which are extrapolated from a Gaussian smearing of 0.2 eV. Each energy had a search for lower electronic states. rev-vdW-DF2's also tested for a magnet, and the other methods have spin only where it found one. In a bond or a structure the slab's atoms are marked (s) and the layer's (l), and z is from the slab's highest atom under the layer alone. Atoms count as bonded within 1.22 times the sum of their covalent radii plus 0.1 Å, and hollows of different stacking aren't told apart. Wavenumbers are with the slab held still, so by the reduced mass the stretch of a bond to one of its atoms is too low, by up to about half where that atom is much the lighter. The layer is held still too, so the stretch of a heavy atom's bond to one of its light atoms can be several times too low. The layer's copies are spectators, and whatever the equation names is added to them. Every structure has that same count, which stay whole on the slab but are arranged anew, and its energy is taken against the layer alone, as its own search arranged it, which needn't be the lowest way. What is added can squeeze the spectators into the rest of a small cell, which can cost more than on a wide face at this coverage. Only a metal atom that is added, bare or in a complex, may bond to spectators, and not if one of its ligands is their like. Any other bond to one counts as another species, and so as another step. Whether such a layer would form, or last at a process's temperature, isn't tested here.", "the_layer_alone_in_rev-vdW-DF2": {"copies_by_their_bonds": {"N to 1 Si": 5}}, "known_errors": ["Against 9 binding energies of H, O and small molecules on Ru, Rh and Ir, derived from measurements, the mean absolute error was 0.33 eV (29% of the mean size) in rev-vdW-DF2, 0.49 (43%) in r²SCAN+rVV10, 0.33 (29%) in optB88-vdW and 0.29 (25%) in RPBE. In rev-vdW-DF2, all of them were too strong. RPBE's error is mostly that of NH₃ and two alkanes, which it binds too weakly or not at all. In rev-vdW-DF2, 7 differences between them of over 0.2 eV (0.61 on average) were 25% off, and 100% had the right sign. So rev-vdW-DF2 missed our pass mark (0.2 eV and 25%, with differences under 50% off and 85% right in sign). Trends between faces are barely tested. No measured case had a halogen, a precursor or a large ligand, or was on Mo or a compound.", "That check is of clean faces. Among spectators only two values were checked, water's binding among O on Ru and CO's barrier to burning among O on Rh (with 0.44 of a layer, against the measured 0.5), and the mean absolute error was 0.18 eV (20% of the mean size) in rev-vdW-DF2, 0.33 (37%) in r²SCAN+rVV10, 0.18 (21%) in optB88-vdW and 0.27 (30%) in RPBE. These are too few for a pass.", "A lower arrangement may exist. A fragment that is no step's reactant has seldom had such a start.", "Of 161 random states and tops on covered faces, a search twice as long from another seed found one lower by over 0.1 eV for 29 (18%), by 1.12 eV at most, and only a higher one for 25. It found one for 1 of the 2 that had none.", "In 14 random cases with no spin in the narrower cells, VASP's r²SCAN+rVV10 gave the saddles' heights over their two ends within 0.008 eV of this program's on average (1.0% of their mean size), and 0.04 eV at worst."], "search": "The learned potential PET-MAD relaxed 68 starts, and then 32 changes to the lowest. Some were set aside, as it broke up (3 starts); it bonded to a spectator (2 starts); one of the slab's atoms left its site (2 starts). Another learned potential relaxed the lowest again. DFT relaxed 4 of the proposed structures.", "reaction": "2 HCl(g) + SiH4(g) → SiHCl2* + 2.5 H2(g)", "its_energy_eV": {"covered": {"rev-vdW-DF2": -2.02, "r²SCAN+rVV10": -2.19, "optB88-vdW": -2.19, "RPBE": -0.48, "range": "1.71 eV, 99% of their mean size (0.17 eV without RPBE)", "signs": "agree"}, "clean": {"rev-vdW-DF2": -2.65, "r²SCAN+rVV10": -2.79, "optB88-vdW": -2.75, "RPBE": -1.94}}, "rise_from_the_clean_face_eV": {"rev-vdW-DF2": 0.63, "r²SCAN+rVV10": 0.6, "optB88-vdW": 0.56, "RPBE": 1.47, "range": "0.91 eV, 112% of their mean size (0.07 eV without RPBE)", "signs": "agree"}, "in_rev-vdW-DF2": {"bonded": "Si to 1 Si", "bonded_on_the_clean_face": "Si to 1 Si", "bonds_to_the_slab_Å": {"Si2–Si(s)": [2.37]}, "own_bonds_Å": {"Cl1–Si2": 2.09, "Si2–H3": 1.49, "Si2–Cl4": 2.1}, "bader_charge_e": -0.29, "bader_charges_e": {"Cl1": -0.75, "Si2": 1.83, "H3": -0.63, "Cl4": -0.74}, "work_function_eV": {"the_layer_alone": 3.69, "with_it": 4.14}, "wavenumbers_cm-1": "62 76 105 108 113 206 267 474 501 702 762 2172", "to_the_nearest_spectators_Å": ["H3–H(l) 2.21", "Cl1–H(l) 2.77", "Si2–H(l) 2.79"], "structure_Å": "Cl1 0.00 0.00 2.89; Si2 0.23 1.95 2.19; H3 1.70 2.18 2.30; Cl4 -0.64 3.11 3.71; Si(s) -0.42 2.38 -0.05; H(l) 3.84 1.76 1.95; H(l) -1.15 -2.47 3.37; H(l) -2.35 0.97 1.78"}, "doubts": ["Some of these results are doubtful; see the notes after them."], "notes_on_the_results": {"doubts": ["In rev-vdW-DF2 1 of 5 starts of SiHCl2* on the clean face didn't stay as they were. The lowest of those became SiCl2* + H*, 0.32 eV below the given state, which may be short-lived."]}, "run_times": ["a search for a fragment's layers with the learned potential PET-MAD (165 atoms): 5,395 s on 16 vCPUs (AMD EPYC).", "anneals by molecular dynamics, and relaxations with a learned potential, and not DFT (129 atoms): 86 s on one shared H100.", "relaxations with a learned potential, and not DFT, 2 runs (129 to 133 atoms): 1 to 3 s each on one shared H100.", "rev-vdW-DF2 relaxation of a slab in our DFT code, 9 runs (129 to 133 atoms): 134 to 363 s each on 16 vCPUs (AMD EPYC, Intel Xeon).", "rev-vdW-DF2 single point on a slab in our DFT code, with a search for lower electronic states, 3 runs (129 to 133 atoms): 35 to 383 s each on 16 vCPUs (AMD EPYC, Intel Xeon).", "a search for a fragment's poses with the learned potential PET-MAD (88 atoms): 432 s on 16 vCPUs (AMD EPYC).", "a search for a fragment's poses among spectators with the learned potential PET-MAD (133 atoms): 849 s on 16 vCPUs (Intel Xeon).", "r²SCAN+rVV10 single point on a slab in our DFT code, with a search for lower electronic states, 2 runs (129 to 133 atoms): 105 to 169 s each on 16 vCPUs (AMD EPYC).", "optB88-vdW single point on a slab in our DFT code, with a search for lower electronic states, 2 runs (129 to 133 atoms): 59 to 112 s each on 16 vCPUs (AMD EPYC).", "RPBE single point on a slab in our DFT code, with a search for lower electronic states, 2 runs (129 to 133 atoms): 38 to 60 s each on 16 vCPUs (AMD EPYC).", "rev-vdW-DF2 force constants of an adsorbate by finite differences in our DFT code (133 atoms): 324 s on 16 vCPUs (AMD EPYC)."]}